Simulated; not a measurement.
{"formula": "Rb3Mg2NpSe6", "space_group": "C2/m", "property": "electric field gradients and quadrupole couplings", "method": {"name": "r²SCAN+rVV10", "program": "dft", "known_error": "In our tests on 74 crystals, none a known magnet or with a U, 83 quadrupole couplings lay typically 10% from the measured ones, but small ones can be far off, and in four salts with nearly degenerate d orbitals Fe's Mössbauer splittings were mostly 1.6 to 3 times too large."}, "notes": ["The gradients are for atoms at rest. Vzz is the tensor's principal value of largest size. A coupling is the size of eQVzz/h, for the isotope's tabulated quadrupole moment Q (Stone, IAEA, INDC(NDS)-0833, 2021). A site's number counts its element's sites in the structure's order.", "Spin–orbit coupling is left out, which can move the gradients at and beside Np. In our tests it moved some heavy elements' by next to nothing, and Bi's in Bi₂Se₃ by over half.", "The gradients are those of the magnetic state, whose order, uneven filling of the orbitals or slight distortion can give a site a gradient or an asymmetry that the structure's symmetry forbids. Where it makes a site's atoms differ, the largest is given. An NQR line leaves out the hyperfine field of that order, which would split it.", "The remaining notes are on the crystal's structure and ground state.", "A partly filled 5f shell has several states in r²SCAN, and a calculation can end in one that is up to 0.1 eV per atom above the lowest, with another gap and another ranking of the magnetic orders.", "The ground state's moments on neptunium are the spins alone, without the orbital moments that spin–orbit coupling brings. The real moments on neptunium, and their order, may be quite different, or they may vanish.", "r²SCAN puts the filled 5f levels of neptunium too high and the empty ones too low, so the real gap may be much wider than r²SCAN's.", "r²SCAN+rVV10 can choose the wrong magnetic order, or give one to a crystal that really has none."], "caution": "Some of these results are doubtful; see the notes after them.", "structure": {"cell": {"a": 7.021, "b": 12.165, "c": 8.244, "beta": 106.45}, "sites": [["Rb", "2a", 0, 0, 0], ["Rb", "4g", 0, 0.3309, 0], ["Mg", "4h", 0, 0.1663, 0.5], ["Np", "2d", 0, 0.5, 0.5], ["Se", "4i", 0.2329, 0, 0.6918], ["Se", "8j", 0.2293, 0.3344, 0.6905]], "relaxed_in": "r²SCAN+rVV10", "starting_structure": "a calculated one from the Alexandria database"}, "values": {"sites": {"Rb1": {"Vzz_1e21_V_per_m2": -7.12, "asymmetry": 0.05, "isotope": "87Rb", "quadrupole_coupling_size_MHz": 23.0, "highest_NQR_line_MHz": 11.5}, "Rb2": {"Vzz_1e21_V_per_m2": -7.07, "asymmetry": 0.02, "isotope": "87Rb", "quadrupole_coupling_size_MHz": 22.8, "highest_NQR_line_MHz": 11.4}, "Mg": {"Vzz_1e21_V_per_m2": 0.096, "asymmetry": 0.49, "Vzz_axis": "at 66° to its shortest bond (to Se)", "isotope": "25Mg", "quadrupole_coupling_size_MHz": 0.464, "highest_NQR_line_MHz": 0.133}, "Np": {"Vzz_1e21_V_per_m2": null}, "Se1": {"Vzz_1e21_V_per_m2": -2.61, "asymmetry": 0.92}, "Se2": {"Vzz_1e21_V_per_m2": 3.03, "asymmetry": 0.9}}}, "ground_state": {"method": "r²SCAN+rVV10", "program": "dft", "energy_above_hull_meV_per_atom": 58, "magnetic_order": "antiferromagnetic"}, "notes_on_the_results": {"notes": ["In 10²¹ V/m², Vzz comes out as +12.8 (asymmetry 0.10) at Np. That isn't given as a value, since the f shell may be partly filled, and this calculation can't be relied on for which of its orbitals are filled.", "Where the asymmetry is near 1, Vzz's sign and axis say little."]}, "run_times": {"this_property": ["r²SCAN+rVV10 single point with electric field gradients (24 atoms, 72 k-points, spin-polarised): 2.1 min on 16 vCPUs (Intel Xeon)."]}}